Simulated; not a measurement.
{"formula": "Ce5Ge3C", "space_group": "Pm", "property": "a calculation that gave no result", "of": {"calculation": "small strains"}, "method": {"name": "small strains, for the crystal as relaxed in r²SCAN", "program": "The DFT code for the ground state"}, "notes": ["The remaining notes are on the crystal's structure and ground state.", "r²SCAN leaves the 4f electron of trivalent Ce at the Fermi level, which can make an insulator a metal. A partly filled 4f shell has several states in r²SCAN, and a calculation can end in one that is up to 0.1 eV per atom above the lowest.", "r²SCAN can give a metal moments that are too large, or that the real one lacks, and can choose the wrong order."], "structure": {"cell": {"a": 8.845, "b": 6.38, "c": 8.847, "beta": 119.94}, "sites": [["Ce", "1a", 0, 0, 0], ["Ce", "1a", 0.2188, 0, 0.4492], ["Ce", "1a", 0.4495, 0, 0.2256], ["Ce", "1b", 0.2213, 0.5, 0.9964], ["Ce", "1b", 0.4443, 0.5, 0.4488], ["Ce", "1b", 0.9925, 0.5, 0.2191], ["Ce", "2c", 0.5536, 0.2763, 0.8883], ["Ce", "2c", 0.8861, 0.2247, 0.5554], ["Ge", "1a", 0.2302, 0, 0.8313], ["Ge", "1a", 0.6121, 0, 0.6267], ["Ge", "1a", 0.8174, 0, 0.2082], ["Ge", "1b", 0.2072, 0.5, 0.6121], ["Ge", "1b", 0.622, 0.5, 0.2331], ["Ge", "1b", 0.8281, 0.5, 0.8182], ["C", "2c", 0.215, 0.2483, 0.2171]], "relaxed_in": "r²SCAN", "starting_structure": "a calculated one from the Materials Project"}, "ground_state": {"method": "r²SCAN", "program": "dft", "energy_above_hull_meV_per_atom": 38, "magnetic_order": "ferromagnetic"}, "notes_on_the_results": {"notes": ["A strained cell's electrons did not reach self-consistency.", "The remaining notes are on the crystal's structure and ground state.", "The crystal's relaxation began in space group P6_3/mcm with 18 atoms in the primitive cell, and didn't keep that symmetry."]}, "run_times": {"this_calculation": ["r²SCAN relaxation in a fixed cell for the elastic constants, with its SCF unconverged, 15 runs (18 atoms, 288 k-points, spin-polarised): 19 to 64 min each on 16 vCPUs (AMD EPYC), summing to 8.5 h.", "r²SCAN relaxation in a fixed cell for the elastic constants, 4 runs (18 atoms, 288 k-points, spin-polarised): from 66 min to 2.4 h (both of those: 11 steps) on 16 vCPUs (AMD EPYC), summing to 6.6 h.", "Together these used 242 vCPU-hours."]}}